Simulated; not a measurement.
{"formula": "Y5BiTe5", "space_group": "C2/m", "property": "optical response and colour of a metal", "method": {"name": "r²SCAN+rVV10", "program": "dft", "known_error": "In our tests on 21 metals, its reflectance near 633 nm missed the measured one by 4 percentage points in the median, but by 19 to 28 in copper, TiN and AuAl₂, and in an earlier test by 38 in VN."}, "notes": ["The spectrum is that of independent particles, without local fields or spin–orbit coupling. The free electrons' damping isn't calculated, but taken as 0.1 eV. The transitions between bands are smeared by 0.1 eV, and their lifetimes, which would smooth peaks and dips, are left out.", "A reflectance is a flat surface's at normal incidence, and the colour is that of its mirror reflection in daylight. They and ε are means over polarisations. The film is free-standing and has that mean ε, and the sunlight is AM1.5G. The sphere is far smaller than the wavelength, and a value for a range is a mean over photon energy.", "The lowest plasmon is taken as the first energy at which ε₁ rises through zero with an ε₂ under 2, or under 5 if that zero is sharp. The strongest peak of energy loss can lie far higher."], "structure": {"cell": {"a": 13.718, "b": 6.167, "c": 8.665, "beta": 108.27}, "sites": [["Y", "2a", 0, 0, 0], ["Y", "4i", 0.3347, 0, 0.1717], ["Y", "4i", 0.3351, 0, 0.6639], ["Bi", "2b", 0, 0.5, 0], ["Te", "2d", 0, 0.5, 0.5], ["Te", "4i", 0.1629, 0, 0.3372], ["Te", "4i", 0.1663, 0, 0.83]], "relaxed_in": "r²SCAN+rVV10", "starting_structure": "a calculated one from the Alexandria database"}, "values": {"unscreened_plasma_energy_of_free_electrons_eV": 3.37, "least_unscreened_plasma_energy_over_polarisations_eV": 2.98, "polarisation_of_plasmon_and_onset": "in the direction in which the crystal conducts best", "lowest_plasmon_eV": 1.25, "interband_onset_eV": null, "width_of_clear_window_above_plasmon_eV": 0.37, "reflectance_percent": {"450 nm": 32, "550 nm": 27, "633 nm": 24, "650 nm": 23}, "permittivity_at_633_nm": {"ε1": 7.5, "ε2": 3.0}, "interband_ε2": {"0.5 eV": 12, "0.75 eV": 7.8, "1 eV": 2.7, "1.25 eV": 1.3, "1.5 eV": 0.88, "2 eV": 3.0, "3 eV": 8.0, "5 eV": 8.9}, "colour_CIELAB": {"L*": 59, "a*": -1, "b*": -8, "C*": 8}, "sunlight_absorbed_by_an_opaque_piece_percent": 65, "daylight_through_a_10_nm_film_percent": 60, "width_of_hyperbolic_range_eV": 0.0, "absorption_of_a_small_sphere_in_water_um2_per_um3": {"400 to 700 nm": 7.9, "700 to 1350 nm": 15}, "mean_interband_ε2_from_800_to_2500_nm": 4.4}, "ground_state": {"method": "r²SCAN+rVV10", "program": "dft", "energy_above_hull_meV_per_atom": 8, "magnetic_order": "none"}, "notes_on_the_results": {"notes": ["The free electrons' plasma energy is 3.37 eV (3.7 along b, 3.4 at 41° from c and 3.0 at 23° from a). The plasmon is given for light polarised in the direction in which the crystal conducts best. With the transitions between bands, the lowest plasmon lies at 1.25 eV, where that polarisation's ε₁ rises through zero and ε₂, with the free electrons' part, is 1.3.", "Up to 8 eV, the mean ε₂ of the transitions between bands has a local peak of 9.0 at 4.9 eV. For light polarised in the direction in which the crystal conducts best, the ε₂ of the transitions between bands is already over 1 at 0.3 eV, the lowest energy that is looked at, so no onset is given. But it falls under 1 higher up. Counting only energies below 5 eV, it stays there longest from 0.91 eV, and that stretch ends at 1.61 eV. It stays under 1 from the plasmon up to 1.61 eV, which is a clear window of 0.37 eV.", "Between 0.5 and 5 eV, a small sphere of it in water absorbs with its most prominent peak at 1.09 eV, where its cross-section for each volume is 44 μm² per μm³ and ε is −3.2 + 1.7i for the polarisation that absorbs most. The sphere's plasmon needs ε₁ near −3.5 and a small ε₂.", "From 5.81 eV to 6.24 eV, ε₁ is negative for one polarisation and positive for another, and that is the widest of several such stretches. But to count as hyperbolic it has to be larger in size than ε₂ in both, and no such range is 0.05 eV wide. Within that stretch it comes nearest at 5.90 eV, where ε is −0.77 + 9.0i at 34° from c and 0.65 + 8.0i at 52° from a."]}, "run_times": {"this_property": ["r²SCAN+rVV10 single point with independent-particle optics (11 atoms, 200 k-points, 100-point k-mesh for the optics, 196 bands, k·p interpolation between the k-points): 2.6 min on 4 vCPUs (AMD EPYC 9R45)."]}}